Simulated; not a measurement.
{"reaction": "Al(OMe)3 → AlH(OMe)2 + HCHO", "what": "β-Hydride elimination from OMe in trimethoxoaluminium, in the gas", "ligands": {"OMe": "methoxo"}, "about": "Each species is calculated as one uncharged molecule in vacuum, in its lowest form found, whatever its form in a real solid, liquid or vapour. Molecules are chosen to fill series, and some have never been made.", "series": ["β-Hydride elimination from OMe in M(OMe)3, in the gas", "β-Hydride elimination from X in AlX3, in the gas", "β-Hydride elimination from OMe in Al(OMe)Z2, in the gas"], "method": {"program": "The DFT code, in Gaussian basis sets, with all electrons and scalar relativity (X2C).", "structures": "Shapes, conformers and spins were searched with the learned potential OrbMol-v2. The lowest few of each spin were then relaxed in PBE0-D3(BJ), which also gave the harmonic vibrations. That used x2c-TZVPPall on C and H, and the energies' basis on other atoms.", "energies": "Single points on those structures, each with a search for lower electronic states, in x2c-TZVPPall (quadruple zeta from K on) with added diffuse functions, and with no counterpoise correction. Open shells are unrestricted, and so is a singlet where that lowers it. Each species has the spin that is lowest in ωB97M-V, which is the main method. ωB97M(2) is a double hybrid.", "CCSD(T)": "On restricted Hartree–Fock orbitals, in x2c-TZVPPall, plus MP2's change on going to x2c-QZVPPall with added diffuse functions. Hf to Hg instead have cc-pwCVTZ-PP and cc-pwCVQZ-PP, with core potentials. The valence is correlated, with any shells just under it, and the rest is frozen. It isn't extrapolated to a complete basis.", "thermal_terms": "An ideal gas at 1 bar, of rigid rotors with PBE0-D3(BJ)'s unscaled harmonic vibrations. The entropy of modes under about 100 cm⁻¹ is damped by Grimme's formula. Only one conformer counts, so entropies and free energies of floppy molecules are rough. All the methods share these terms, and the spin–orbit shift.", "charges_and_bond_orders": "Intrinsic charges and spin populations come from the DFT code's own form of intrinsic atomic orbitals, and bond orders are Wiberg–Mayer indices in similar orbitals.", "spin_orbit_coupling": "Only degenerate radicals' first-order lowering is counted, from their PBE0 orbitals, or for a free atom from the DFT code's built-in PBE atom."}, "check_against_measurements": "This kind of step is unchecked, as the check had no such case. On 16 measured enthalpies of reductive elimination (of H2, CH4, SiH4 or a halogen, mostly from groups 13 and 14), ωB97M-V is off by a mean of 11 kJ/mol (3.7%), and passes the marks that were set beforehand.", "check_of_the_search": "Of 139 random reactions that were searched again, with 2.5 times the effort and other random starts, 0 of 263 species and 2 of 32 saddles came out over 4 kJ/mol lower. The largest fall in a barrier was 41 kJ/mol (13%). The reaction enthalpies moved by a mean of 0.1 kJ/mol (0.04%). That leaves out 1 whose repeat hadn't ended.", "products_less_reactants": {"enthalpy_at_298_K_kJ_per_mol": {"ωB97M-V": 207.8, "PBE0-D3(BJ)": 214.5, "r²SCAN-D4": 216.5, "ωB97M(2)": 204.5, "CCSD(T)": 208.5}, "agreement": "The 5 values agree on its sign. They span 12 kJ/mol, or 6% of ωB97M-V's.", "its_parts_kJ_per_mol": {"ωB97M-V electronic energy": 229.4, "spin–orbit shift": 0.0, "PBE0-D3(BJ) zero-point energy": -23.4, "heating to 298 K": 1.8}, "PBE0-D3(BJ)_entropy_at_298_K_J_per_mol_K": 161, "ωB97M-V_Gibbs_energy_at_1_bar_kJ_per_mol": {"298 K": 160, "500 K": 125, "700 K": 90}, "D3(BJ)_dispersion's_part_of_PBE0's_value_kJ_per_mol": 5.4}, "barrier": {"path": "One step, in the reactant's spin, in which a hydrogen moves from the ligand's β carbon to the centre, through a four-membered ring. No other mechanism was searched, and one may be faster.", "search": "It's the lowest found in 32 tries with the learned potential OrbMol-v2, refined in PBE0-D3(BJ). Only the potential's own saddle, which lies close by, was followed downhill to both sides.", "check_against_measurements": "This reaction counts as unchecked, as the check had too few cases like it. A check on 9 measured activation energies (of β-hydride elimination from alkyls of B, Al and Ga, and of the decay of SiH4, Si2H6 and GeH4) missed its marks, as only 5 gave a saddle in PBE0. With ωB97M-V added for such saddles, 9 of the same cases give one, and ωB97M-V is off by a mean of 10 kJ/mol (6.3%), and most on Si2H6, whose saddle lies under its products. Its changes between like molecules are 83% off, and too few are clear for a verdict.", "notes": ["In enthalpy the saddle lies below the separate products, so parting those takes more than this barrier."], "from_the_separate_reactants_to_the_saddle_without_tunnelling": {"enthalpy_at_298_K_kJ_per_mol": {"ωB97M-V": 196.0, "PBE0-D3(BJ)": 195.7, "r²SCAN-D4": 188.3, "ωB97M(2)": 197.6, "CCSD(T)": 200.9}, "agreement": "The 5 values agree on its sign. They span 13 kJ/mol, or 6% of ωB97M-V's.", "its_parts_kJ_per_mol": {"ωB97M-V electronic energy": 214.3, "spin–orbit shift": 0.0, "PBE0-D3(BJ) zero-point energy": -17.4, "heating to 298 K": -0.9}, "PBE0-D3(BJ)_entropy_at_298_K_J_per_mol_K": 7, "ωB97M-V_Gibbs_energy_at_1_bar_kJ_per_mol": {"298 K": 194, "500 K": 193, "700 K": 191}, "D3(BJ)_dispersion's_part_of_PBE0's_value_kJ_per_mol": -2.0}, "saddle_in_PBE0-D3(BJ)": {"imaginary_wavenumber_cm⁻¹": 348, "breaking": [{"bond": "C–H", "length_Å": 2.141, "order": 0.12}, {"bond": "Al–O", "length_Å": 2.0, "order": 0.3}], "forming": [{"bond": "Al–H", "length_Å": 1.635, "order": 0.66}], "moving_hydrogen's_intrinsic_charge_e": -0.28, "centre's_intrinsic_charge_e": 1.27, "atoms_Å": "Al 0.000 0.000 0.000; C 0.701 -1.066 -2.543; O 0.103 -0.151 -1.680; H 0.365 -2.093 -2.355; H 0.440 -0.816 -3.576; H 1.794 -1.048 -2.461; C -0.756 2.712 0.267; O -0.657 1.389 0.705; H -0.843 2.785 -0.823; H 0.118 3.297 0.574; H -1.642 3.179 0.707; C 1.638 -0.811 1.591; O 1.906 -0.139 0.591; H 1.059 -0.398 2.427; H 2.087 -1.802 1.737; H -0.323 -1.324 0.904"}}, "rates": {"method": "Transition-state theory for this one path, with no tunnelling or recrossing. It's capped where the step or its reverse would outrun the collisions of hard spheres 5 Å across. It's the forward rate alone, in the high-pressure limit, so a small molecule at a reactor's pressure can be far slower, and a surface far faster. The rates aren't checked against measurements, and an error of 10 kJ/mol changes one 8-fold at 300 °C. The methods share their entropies, whose error can be tenfold too, and isn't in the spread.", "200 °C": {"log10_of_the_rate_per_s": {"ωB97M-V": -8.3, "PBE0-D3(BJ)": -8.2, "r²SCAN-D4": -7.4, "ωB97M(2)": -8.5, "CCSD(T)": -8.8}, "spread_across_methods_in_powers_of_ten": 1.4, "in_ωB97M-V": {"set_by": "the saddle", "ΔH_kJ_per_mol": 196, "log10_of_the_prefactor_of_exp(−ΔH/RT)_per_s": 13.4}}, "300 °C": {"log10_of_the_rate_per_s": {"ωB97M-V": -4.4, "PBE0-D3(BJ)": -4.4, "r²SCAN-D4": -3.7, "ωB97M(2)": -4.6, "CCSD(T)": -4.9}, "spread_across_methods_in_powers_of_ten": 1.1, "in_ωB97M-V": {"set_by": "the saddle", "ΔH_kJ_per_mol": 196, "log10_of_the_prefactor_of_exp(−ΔH/RT)_per_s": 13.5}}, "400 °C": {"log10_of_the_rate_per_s": {"ωB97M-V": -1.7, "PBE0-D3(BJ)": -1.7, "r²SCAN-D4": -1.1, "ωB97M(2)": -1.8, "CCSD(T)": -2.1}, "spread_across_methods_in_powers_of_ten": 1.0, "in_ωB97M-V": {"set_by": "the saddle", "ΔH_kJ_per_mol": 196, "log10_of_the_prefactor_of_exp(−ΔH/RT)_per_s": 13.5}}}, "species": [{"species": "Al(OMe)3", "name": "trimethoxoaluminium", "formula": "C3H9AlO3", "spin": "singlet", "starts_relaxed": {"by the learned potential": 32, "by DFT, until clearly higher": 1}, "in_PBE0-D3(BJ)": {"bonds_to_the_centre": [{"ligand": "OMe", "count": 3, "distances_Å": {"Al–O": 1.678}, "bond_order": 0.78, "relaxed_force_constant_N_per_m": 415, "ligand's_intrinsic_charge_e": -0.5}], "angles_degrees": {"O–Al–O": [120]}, "centre's_charge_e": {"intrinsic": 1.5, "Bader": 2.52}, "dipole_moment_D": 0.0, "highest_filled_level_eV": -7.93, "orbital_gap_eV": 7.35, "zero_point_energy_kJ_per_mol": 332.8, "entropy_at_298_K_J_per_mol_K": 425, "strongest_harmonic_infrared_bands_[cm⁻¹,km/mol]": [[807, 199], [1178, 355], [1231, 687], [3010, 262], [3079, 233]], "atoms_Å": "Al 0.000 0.000 0.000; C 0.391 -1.110 -2.571; O -0.105 -0.164 -1.667; H -0.436 -1.577 -3.115; H 1.042 -0.623 -3.303; H 0.964 -1.902 -2.077; C -1.494 2.382 0.299; O -0.738 1.299 0.763; H -1.625 2.366 -0.788; H -1.005 3.323 0.569; H -2.485 2.373 0.762; C 1.104 -1.271 2.272; O 0.843 -1.135 0.904; H 2.183 -1.274 2.448; H 0.701 -2.220 2.637; H 0.663 -0.462 2.865"}}, {"species": "AlH(OMe)2", "name": "hydridodimethoxoaluminium", "formula": "C2H7AlO2", "spin": "singlet", "starts_relaxed": {"by the learned potential": 32, "by DFT, until clearly higher": 3}, "in_PBE0-D3(BJ)": {"bonds_to_the_centre": [{"ligand": "H", "count": 1, "distances_Å": {"Al–H": 1.569}, "bond_order": 0.89, "relaxed_force_constant_N_per_m": 224, "ligand's_intrinsic_charge_e": -0.25}, {"ligand": "OMe", "count": 2, "distances_Å": {"Al–O": 1.685}, "bond_order": 0.78, "relaxed_force_constant_N_per_m": 393, "ligand's_intrinsic_charge_e": -0.5}], "angles_degrees": {"H–Al–O": [119, 122], "O–Al–O": [118]}, "centre's_charge_e": {"intrinsic": 1.24, "Bader": 2.41}, "dipole_moment_D": 0.98, "highest_filled_level_eV": -7.94, "orbital_gap_eV": 7.57, "zero_point_energy_kJ_per_mol": 239.3, "entropy_at_298_K_J_per_mol_K": 367, "strongest_harmonic_infrared_bands_[cm⁻¹,km/mol]": [[490, 150], [800, 156], [1177, 214], [1229, 436], [1980, 126]], "atoms_Å": "Al 0.000 0.000 0.000; H -0.080 -1.463 -0.561; C 0.719 -0.464 2.710; O 0.399 0.327 1.604; H 0.006 -0.285 3.520; H 0.707 -1.537 2.481; H 1.718 -0.210 3.078; C -0.340 2.681 -0.865; O -0.320 1.291 -1.023; H -1.326 3.072 -1.134; H 0.397 3.144 -1.527; H -0.119 2.989 0.163"}}, {"species": "HCHO", "name": "formaldehyde", "formula": "CH2O", "smiles": "C=O", "spin": "singlet"}], "run_times": ["search over shapes, conformers and spins, with the learned potential OrbMol-v2, 3 runs (4 to 16 atoms): 12 to 85 s each on 4 vCPUs (AMD EPYC, Intel Xeon).", "PBE0-D3(BJ) relaxations and vibrations, in the DFT code (16 atoms): 43 s on 8 vCPUs (AMD EPYC).", "single points in four functionals, with PBE0's charges and bond orders, in the DFT code, 2 runs (16 atoms): 38 to 41 s each on 8 vCPUs (AMD EPYC).", "PBE0-D3(BJ) relaxations and vibrations, in the DFT code, 2 runs (4 to 12 atoms): 8 to 51 s each on 4 vCPUs (AMD EPYC).", "single points in four functionals, with PBE0's charges and bond orders, in the DFT code, 2 runs (4 to 12 atoms): 11 to 40 s each on 4 vCPUs (AMD EPYC).", "CCSD(T) in a triple-zeta basis, and MP2 in a quadruple-zeta one, in the DFT code, 3 runs (12 to 16 atoms): 25 to 94 s each on 16 vCPUs (AMD EPYC).", "CCSD(T) in a triple-zeta basis, and MP2 in a quadruple-zeta one, in the DFT code (4 atoms): 4 s on 4 vCPUs (AMD EPYC).", "search for the saddle point, with the learned potential OrbMol-v2 (16 atoms): 191 s on 4 vCPUs (Intel Xeon).", "PBE0-D3(BJ) saddle search and vibrations, in the DFT code (16 atoms): 36 s on 8 vCPUs (AMD EPYC)."]}